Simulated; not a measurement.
{"formula": "AgIn(SO4)2", "space_group": "C2/m", "property": "point defect", "of": {"defect": "interstitial Ag"}, "method": {"name": "HSE06 supercell at one k-point, with the atoms held where r²SCAN left them after a search in PBEsol, and corrected for its size", "program": "VASP 6.6.1, with our DFT code for the band gap and the permittivities, and pydefect 0.10.1 for the correction"}, "notes": ["Charges from +3 to −1 were calculated, in a supercell of 96 atoms whose images lie 11.1 Å apart. There, at one mean-value k-point, away from Γ, VASP relaxed ten defect structures with PBEsol, and then, with r²SCAN, the best at each charge that the defect held. A relaxation stops, often at its first step in the second functional, once it is predicted to gain under 4 meV more in the first or 8 meV in the second, and that gain is counted. One that runs out of steps may have up to 50 meV left. The size correction (after Kumagai and Oba) uses a static permittivity of 5.7 to 12.8 by axis.", "VASP then ran HSE06 on four of the defect's structures and on the perfect cell, with the atoms held. Those are the states that were stable in r²SCAN or might become so, with any other spin that lay lowest in PBEsol but that neither of the two could hold, and the hybrid hasn't tested any other charge. The valence-band top is the perfect cell's highest level, moved by r²SCAN's step from its k-point to the true top, and the gap of 4.3 eV is HSE06's by our DFT code.", "Where Ag has a partly filled d or f shell, its levels are less sure, since its structures and spins come from semilocal functionals, and a hybrid too can misplace such a shell.", "Only its likeliest places were calculated, so a lower one may have been missed. Only the nearest neighbours are listed, so longer bonds may be left out.", "The remaining notes are on the crystal's structure and ground state.", "r²SCAN puts Cu's and Ag's filled d levels too high, so such a compound's gap is typically 0.8 to 1.5 eV too narrow, and can close."], "caution": "Some of these results are doubtful; see the notes after them.", "structure": {"cell": {"a": 8.226, "b": 5.336, "c": 7.407, "beta": 89.82}, "sites": [["Ag", "2a", 0, 0, 0], ["In", "2c", 0, 0, 0.5], ["S", "4i", 0.359, 0, 0.2761], ["O", "4i", 0.2519, 0, 0.4375], ["O", "4i", 0.2747, 0, 0.1057], ["O", "8j", 0.0336, 0.2733, 0.711]], "relaxed_in": "r²SCAN", "starting_structure": "a calculated one, made by putting other elements into a structure from the Materials Project or the Crystallography Open Database and relaxing it with the learned potential PET-OMat"}, "values": {"host_band_gap_eV": 4.31, "stable_charges": [1, -1], "transition_levels": [{"charges": "+1/-1", "above_valence_band_eV": 3.16, "below_conduction_band_eV": 1.15}]}, "ground_state": {"method": "r²SCAN", "program": "our DFT code", "energy_above_hull_meV_per_atom": 4, "magnetic_order": "none"}, "notes_on_the_results": {"notes": ["As the Fermi level rises through the gap, the defect's charge goes from +1 to −1. (+1/−1) lies 3.16 eV above the valence-band top and 1.15 eV below the conduction-band bottom. It takes more than one electron at once (negative U), and there the charge 0 lies 0.80 eV higher.", "Counting from the valence-band top, the study from r²SCAN's energies, in the same gap, has (+1/−1) at 3.03 eV.", "At a charge of +1, it has 7 O at 2.25 to 2.73 Å. At a charge of −1, it has 2 O at 2.25 to 2.67 Å, 1 Ag at 2.67 Å and 1 In at 2.69 Å, and 2 O atoms have moved 2.6 Å off their sites.", "At a charge of −1, HSE06 leaves a force of 0.9 eV/Å, net of any in the perfect cell, on an atom, so that state might gain up to some tenths of an eV by relaxing.", "HSE06 often makes so wide a gap too narrow, by a few tenths of an eV or, in the widest, by over 2 eV, so levels may lie further from one edge or both than is given, and one just inside the true gap may be missed."], "on_the_method": {"known_error": "This sort of defect wasn't checked systematically, but donors' levels deeper than 0.1 eV were 0.3 eV from measured ones on average, and anion vacancies' 0.5 eV."}}, "run_times": {"this_property": ["Our DFT code, r²SCAN single point (12 atoms, 63 k-points): 12 s on 4 vCPUs (Intel Xeon).", "Our DFT code, HSE06 single point with band energies (12 atoms, 63 k-points, bands at 2 k-points): 64 s on 16 vCPUs (Intel Xeon).", "Our DFT code, r²SCAN single point with band energies (12 atoms, 147 k-points, bands at 4 k-points): 20 s on 4 vCPUs (Intel Xeon).", "Our DFT code, r²SCAN DFPT Γ-point phonons, permittivity and Born charges with their ground state (12 atoms, 63 k-points, further k-points of its own for the field's response): 27 s on 16 vCPUs (AMD EPYC).", "pydefect, finite-size charge corrections, 17 runs: 2 to 3 s each on 4 vCPUs (AMD EPYC), summing to 48 s.", "Its runs, timed or not, include those on the perfect crystal, and the semilocal search for the defect's structures."]}}